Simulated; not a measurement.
{"material": "amorphous Al₀.₈Si₀.₂O₁.₆ on SiGe", "family": "amorphous insulators on silicon, germanium and other cubic channels", "design": {"channel": "SiGe", "host": "Al", "guest": "Si", "share": 0.2, "nitrogen": 0}, "what": "one cell of amorphous Al₀.₈Si₀.₂O₁.₆", "formula": "Al36O72Si9", "method": "Quenched from the melt with the learned potential PET-MAD, which also gave the vibrations, and relaxed with its cell in r²SCAN (our DFT code). The gap with vibrations is from one snapshot, so its difference from the gap at rest is noisy. A gap is at Γ. It passes over one filled level for every 20 anions, and up to as many empty ones that are spread over fewer than ten atoms. Our DFT code is version 0.2.0, and VASP is version 6.6.1, in our patched build r10. PET-MAD gives forces in two ways, as the gradient of its energy and by a quicker direct prediction, which needn't agree with it. This cell was quenched with the gradient, and the glasses in the method's own check against measurements with the direct forces. The optical permittivity is from r²SCAN in VASP.", "check_against_measurements": {"summary": "This method failed its check, against internal photoemission from one group on 12 channels and photoemission from seven groups on silicon. Between channels, a change in the insulator's conduction edge over the channel's valence edge was 0.68 eV off (root mean square), where 0.5 was allowed and predicting no change gives 0.70. A change of insulator was 0.69 eV off for electrons, against 0.64, and 0.87 for holes, against 0.92. Without silica, both were about twice as far off as predicting no change. Against internal photoemission, the conduction edges of insulators other than silica lay 0.5 eV too low on silicon, on average, and 0.5 eV too high on germanium. Barriers for holes were 0.7 eV too high on average, and Al₂O₃'s and HfO₂'s on silicon 0.9 to 2.3 eV too high. Nine of the alloy channels weren't compared, SiGe among them. The channel's gap, which the barrier for electrons subtracts, is unchecked, as are the density, the permittivity and the bonds.", "properties": {}}, "caveats": ["By our own rule, a cell is partly crystallised if its cations' strongest Bragg peak is over half a perfect crystal's. Glassy ones have 0.15 to 0.4 of it, and some lie between.", "The hybrid's gaps of these glasses can miss those of real films by about 2 eV either way. Silica's is 9.9 eV against a measured 8.9 (Afanas'ev and Stesmans, 2000)."], "quench_ps": 13.8, "partly_crystallised": false, "density_g_cm3": 2.864, "optical_permittivity_zz": 2.6, "gap_ev": {"r2scan": 4.502, "hse06": 5.595, "dielectric_dependent_pbe0": 7.711, "dielectric_dependent_pbe0_with_vibrations": 7.385}, "cations": {"Al": {"anions_around": 4.583, "median_bond_angstrom": 1.809}, "Si": {"anions_around": 4.0, "median_bond_angstrom": 1.627}}, "largest_force_left_ev_angstrom": 0.033, "structure_from_learned_potential": {"lattice_angstrom": [[11.169, 0.0, 0.0], [0.0, 11.169, 0.0], [0.0, 0.0, 11.169]], "sites_fractional": [["O", 0.355, 0.0366, 0.4087], ["Al", 0.9092, 0.4801, 0.0477], ["O", 0.4995, 0.7002, 0.9084], ["O", 0.742, 0.8013, 0.9399], ["Al", 0.6585, 0.6705, 0.9738], ["O", 0.3727, 0.5255, 0.298], ["Al", 0.7718, 0.4188, 0.8615], ["O", 0.7479, 0.0161, 0.4594], ["O", 0.5646, 0.866, 0.0862], ["Al", 0.8099, 0.4568, 0.5436], ["O", 0.2178, 0.7335, 0.261], ["O", 0.4143, 0.8428, 0.7136], ["O", 0.1513, 0.0917, 0.4258], ["O", 0.9613, 0.9806, 0.5615], ["O", 0.4637, 0.7657, 0.2861], ["O", 0.723, 0.5868, 0.5296], ["O", 0.9434, 0.8344, 0.185], ["O", 0.005, 0.443, 0.1601], ["Al", 0.0962, 0.2012, 0.8896], ["Al", 0.9734, 0.4617, 0.3218], ["O", 0.3595, 0.2489, 0.9468], ["O", 0.9733, 0.1818, 0.805], ["O", 0.3342, 0.4584, 0.5585], ["O", 0.8089, 0.9044, 0.6771], ["O", 0.2891, 0.6452, 0.7029], ["Al", 0.0366, 0.6069, 0.5512], ["Si", 0.4295, 0.5908, 0.9783], ["O", 0.1154, 0.7707, 0.6172], ["Al", 0.6574, 0.5818, 0.7003], ["Al", 0.1097, 0.839, 0.1927], ["O", 0.932, 0.034, 0.3128], ["Al", 0.4441, 0.8941, 0.4003], ["O", 0.3828, 0.3229, 0.3903], ["Al", 0.6126, 0.7952, 0.2248], ["Al", 0.6646, 0.9667, 0.9927], ["O", 0.3623, 0.4889, 0.9013], ["O", 0.9157, 0.6416, 0.0553], ["Al", 0.2681, 0.8394, 0.6506], ["O", 0.2318, 0.988, 0.6243], ["Si", 0.8156, 0.0172, 0.5815], ["O", 0.175, 0.9809, 0.1957], ["O", 0.349, 0.9112, 0.9758], ["O", 0.537, 0.2743, 0.6192], ["Al", 0.4508, 0.8495, 0.867], ["O", 0.8931, 0.6092, 0.311], ["Al", 0.6285, 0.4256, 0.118], ["O", 0.6483, 0.7435, 0.7064], ["Al", 0.1043, 0.105, 0.1034], ["O", 0.5788, 0.9347, 0.8535], ["Al", 0.406, 0.3073, 0.551], ["Al", 0.8248, 0.146, 0.8209], ["O", 0.7624, 0.4169, 0.0402], ["O", 0.165, 0.6146, 0.4506], ["O", 0.1348, 0.4146, 0.329], ["O", 0.5627, 0.0906, 0.0441], ["Al", 0.4646, 0.3932, 0.2806], ["Al", 0.5267, 0.7883, 0.6147], ["O", 0.2042, 0.8358, 0.8137], ["O", 0.0812, 0.8459, 0.3781], ["O", 0.9801, 0.7672, 0.8006], ["O", 0.1159, 0.8248, 0.0254], ["O", 0.7231, 0.2703, 0.8282], ["Al", 0.4829, 0.989, 0.1391], ["Si", 0.7255, 0.3176, 0.3477], ["O", 0.7594, 0.4323, 0.691], ["O", 0.3775, 0.1016, 0.1718], ["O", 0.1695, 0.2004, 0.2195], ["Si", 0.3976, 0.5726, 0.6354], ["O", 0.955, 0.4815, 0.4899], ["O", 0.6286, 0.4221, 0.2864], ["Al", 0.6832, 0.2767, 0.66], ["Al", 0.2586, 0.0909, 0.2848], ["Al", 0.1313, 0.3446, 0.1666], ["O", 0.1725, 0.3517, 0.8539], ["O", 0.7328, 0.3278, 0.4947], ["O", 0.2943, 0.2066, 0.5806], ["O", 0.7512, 0.9826, 0.1756], ["O", 0.963, 0.0426, 0.081], ["O", 0.9304, 0.4399, 0.8939], ["Al", 0.9601, 0.8302, 0.6519], ["Al", 0.805, 0.6831, 0.4325], ["Al", 0.3588, 0.6653, 0.2258], ["Si", 0.1903, 0.7539, 0.4092], ["O", 0.548, 0.8937, 0.5101], ["O", 0.9181, 0.7197, 0.54], ["O", 0.6718, 0.1941, 0.3027], ["Si", 0.2079, 0.9112, 0.9383], ["O", 0.4997, 0.3295, 0.1373], ["O", 0.1605, 0.0521, 0.9455], ["O", 0.3029, 0.8167, 0.4731], ["O", 0.0745, 0.2479, 0.0358], ["O", 0.7782, 0.0188, 0.8933], ["O", 0.8549, 0.3569, 0.3067], ["O", 0.5114, 0.5208, 0.7088], ["Al", 0.4488, 0.1993, 0.0629], ["Al", 0.6875, 0.0408, 0.3194], ["Al", 0.714, 0.8665, 0.7994], ["Al", 0.0692, 0.4731, 0.8293], ["O", 0.5519, 0.5378, 0.0407], ["O", 0.3468, 0.6527, 0.0751], ["O", 0.74, 0.7781, 0.325], ["O", 0.4621, 0.6635, 0.5445], ["O", 0.7804, 0.1373, 0.658], ["O", 0.0666, 0.5485, 0.6927], ["O", 0.1123, 0.6075, 0.9038], ["Al", 0.842, 0.7046, 0.1925], ["Al", 0.0069, 0.721, 0.9505], ["O", 0.2495, 0.4075, 0.0857], ["O", 0.6944, 0.6802, 0.1348], ["Al", 0.2648, 0.4626, 0.4052], ["Si", 0.2628, 0.0812, 0.5236], ["Al", 0.1413, 0.6852, 0.7619], ["Al", 0.0318, 0.9921, 0.421], ["Si", 0.2883, 0.3739, 0.9518], ["Si", 0.8955, 0.9783, 0.1859], ["O", 0.708, 0.566, 0.8586], ["O", 0.5498, 0.9649, 0.287]]}, "structure_after_r2scan": {"lattice_angstrom": [[11.106, 0.244, -0.124], [0.244, 11.235, -0.188], [-0.124, -0.188, 11.049]], "sites_fractional": [["O", 0.3502, 0.0397, 0.4129], ["Al", 0.9121, 0.4859, 0.044], ["O", 0.4957, 0.6945, 0.9074], ["O", 0.7456, 0.8025, 0.94], ["Al", 0.6593, 0.677, 0.9741], ["O", 0.3759, 0.5262, 0.2962], ["Al", 0.7763, 0.4197, 0.8599], ["O", 0.736, 0.0143, 0.4544], ["O", 0.5647, 0.8564, 0.082], ["Al", 0.8139, 0.4527, 0.5415], ["O", 0.2181, 0.7346, 0.2667], ["O", 0.4103, 0.8413, 0.7142], ["O", 0.1418, 0.0961, 0.4328], ["O", 0.9538, 0.9785, 0.563], ["O", 0.4629, 0.7648, 0.2856], ["O", 0.7277, 0.5861, 0.5282], ["O", 0.9432, 0.8378, 0.1853], ["O", 0.0056, 0.4449, 0.1591], ["Al", 0.0947, 0.2023, 0.889], ["Al", 0.974, 0.4578, 0.3196], ["O", 0.362, 0.2402, 0.942], ["O", 0.9698, 0.1727, 0.8066], ["O", 0.338, 0.459, 0.5548], ["O", 0.8019, 0.9002, 0.6716], ["O", 0.2958, 0.6356, 0.7161], ["Al", 0.0381, 0.5989, 0.546], ["Si", 0.4297, 0.5867, 0.9765], ["O", 0.1222, 0.7826, 0.621], ["Al", 0.6616, 0.5814, 0.7009], ["Al", 0.1101, 0.8423, 0.1998], ["O", 0.9232, 0.0397, 0.3147], ["Al", 0.4429, 0.8972, 0.3994], ["O", 0.3882, 0.3226, 0.3808], ["Al", 0.6104, 0.7936, 0.2249], ["Al", 0.6658, 0.9614, 0.9975], ["O", 0.3655, 0.4787, 0.9027], ["O", 0.9218, 0.6452, 0.055], ["Al", 0.2633, 0.8582, 0.6546], ["O", 0.2326, 0.0079, 0.6366], ["Si", 0.8054, 0.0121, 0.5786], ["O", 0.1727, 0.9826, 0.1994], ["O", 0.3522, 0.9115, 0.9925], ["O", 0.5411, 0.2713, 0.6101], ["Al", 0.4487, 0.8446, 0.8698], ["O", 0.8953, 0.6079, 0.3121], ["Al", 0.6341, 0.4222, 0.1138], ["O", 0.6467, 0.7411, 0.7069], ["Al", 0.0951, 0.1088, 0.106], ["O", 0.5731, 0.9288, 0.8564], ["Al", 0.4081, 0.307, 0.5428], ["Al", 0.8207, 0.1418, 0.8227], ["O", 0.7693, 0.4178, 0.0366], ["O", 0.1671, 0.6191, 0.4525], ["O", 0.1388, 0.4174, 0.329], ["O", 0.5558, 0.0793, 0.0469], ["Al", 0.4705, 0.3928, 0.2764], ["Al", 0.5216, 0.7837, 0.6129], ["O", 0.2125, 0.8391, 0.8219], ["O", 0.0785, 0.8518, 0.3806], ["O", 0.9853, 0.7737, 0.8018], ["O", 0.1177, 0.827, 0.0305], ["O", 0.7244, 0.2746, 0.8266], ["Al", 0.4645, 0.9772, 0.1232], ["Si", 0.7321, 0.3133, 0.3424], ["O", 0.7642, 0.431, 0.689], ["O", 0.3707, 0.1038, 0.1704], ["O", 0.1583, 0.2022, 0.2264], ["Si", 0.4013, 0.5693, 0.6376], ["O", 0.9582, 0.4747, 0.4888], ["O", 0.6338, 0.4213, 0.2842], ["Al", 0.6865, 0.2783, 0.6562], ["Al", 0.2562, 0.0943, 0.2855], ["Al", 0.1334, 0.3448, 0.1661], ["O", 0.1711, 0.3487, 0.8535], ["O", 0.7401, 0.3238, 0.4913], ["O", 0.2919, 0.219, 0.5758], ["O", 0.7462, 0.98, 0.1679], ["O", 0.9557, 0.0464, 0.0822], ["O", 0.9359, 0.4448, 0.8885], ["Al", 0.961, 0.8316, 0.6521], ["Al", 0.8047, 0.6822, 0.4344], ["Al", 0.359, 0.6641, 0.2255], ["Si", 0.1893, 0.7581, 0.4173], ["O", 0.5468, 0.8873, 0.5123], ["O", 0.9232, 0.7173, 0.54], ["O", 0.6739, 0.1935, 0.2949], ["Si", 0.2075, 0.912, 0.9507], ["O", 0.5071, 0.3269, 0.1311], ["O", 0.1586, 0.0521, 0.9525], ["O", 0.3011, 0.8258, 0.4792], ["O", 0.0704, 0.2499, 0.0359], ["O", 0.7698, 0.0178, 0.8901], ["O", 0.8605, 0.3505, 0.3021], ["O", 0.5204, 0.5165, 0.7074], ["Al", 0.4483, 0.1952, 0.066], ["Al", 0.6765, 0.0408, 0.3117], ["Al", 0.712, 0.8674, 0.798], ["Al", 0.0737, 0.4788, 0.8262], ["O", 0.5527, 0.5367, 0.0441], ["O", 0.3429, 0.6525, 0.0722], ["O", 0.7411, 0.7803, 0.3271], ["O", 0.4577, 0.658, 0.5449], ["O", 0.7749, 0.1336, 0.6581], ["O", 0.0735, 0.5536, 0.6903], ["O", 0.1175, 0.6114, 0.904], ["Al", 0.8463, 0.7077, 0.1949], ["Al", 0.0083, 0.7245, 0.9522], ["O", 0.2531, 0.3991, 0.0871], ["O", 0.6997, 0.6789, 0.1343], ["Al", 0.2701, 0.4663, 0.4011], ["Si", 0.2574, 0.091, 0.5283], ["Al", 0.1502, 0.6886, 0.763], ["Al", 0.0255, 0.9985, 0.4252], ["Si", 0.2917, 0.3678, 0.9501], ["Si", 0.8914, 0.9813, 0.1847], ["O", 0.7119, 0.5686, 0.8605], ["O", 0.5416, 0.9623, 0.2816]]}, "run_times": ["r²SCAN and HSE06 on the channel's crystal in our DFT code (8 atoms): 40 s on 16 vCPUs (AMD EPYC).", "melt and quench of the insulator on the channel with PET-MAD, 10 runs (247 atoms): 644 to 1,574 s each on 16 vCPUs (AMD EPYC, Intel Xeon).", "r²SCAN relaxation of the stack in our DFT code, 10 runs (247 atoms): 149 to 341 s each on 16 vCPUs (AMD EPYC, Intel Xeon).", "melt, quench and vibrations of the glass with PET-MAD, on its energy's gradient, 6 runs (117 atoms): 5,749 to 5,872 s each on 4 vCPUs (AMD EPYC).", "r²SCAN relaxation of the glass in our DFT code, 6 runs (117 atoms): 71 to 146 s each on 16 vCPUs (AMD EPYC).", "levels of the glass in our DFT code, once with HSE06 and twice with dielectric-dependent PBE0, 6 runs (117 atoms): 137 to 496 s each on 16 vCPUs (AMD EPYC, Intel Xeon)."]}